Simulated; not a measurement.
{"formula": "Li2UF6", "space_group": "P-31m", "property": "electric field gradients and quadrupole couplings", "method": {"name": "r²SCAN+U (U = 1 eV on uranium)", "program": "dft", "known_error": "In our tests on 74 crystals, none a known magnet or with a U, 83 quadrupole couplings lay typically 10% from the measured ones, but small ones can be far off, and in four salts with nearly degenerate d orbitals Fe's Mössbauer splittings were mostly 1.6 to 3 times too large."}, "notes": ["The gradients are for atoms at rest. Vzz is the tensor's principal value of largest size. A coupling is the size of eQVzz/h, for the isotope's tabulated quadrupole moment Q (Stone, IAEA, INDC(NDS)-0833, 2021).", "Spin–orbit coupling is left out, which can move the gradients at and beside U. In our tests it moved some heavy elements' by next to nothing, and Bi's in Bi₂Se₃ by over half.", "The gradients are those of the magnetic state, whose order, uneven filling of the orbitals or slight distortion can give a site a gradient or an asymmetry that the structure's symmetry forbids. Where it makes a site's atoms differ, the largest is given. An NQR line leaves out the hyperfine field of that order, which would split it.", "The remaining notes are on the crystal's structure and ground state.", "The ground state's moments on uranium are the spins alone, without the orbital moments that spin–orbit coupling brings. The real moments on uranium, and their order, may be quite different, or they may vanish.", "In our tests on UO₂, CeO₂ and CeF₃, the gap in r²SCAN+U was about 1 to 3 eV too narrow (against the measured gaps in Chen and Kaltsoyannis, J. Phys. Chem. C 126, 11426, 2022; Lukens et al., Chemical Science, 2023; and Itoh et al., Journal of Luminescence, 2009).", "With spin–orbit coupling a gap in r²SCAN+U is usually too narrow, so it needn't be nearer the real one than the gap without.", "r²SCAN+U can choose the wrong magnetic order, or give one to a crystal that really has none."], "caution": "The crystal's structure or ground state is in some doubt; see the notes after the results.", "structure": {"cell": {"a": 5.029, "c": 4.955}, "sites": [["Li", "2c", "1/3", "2/3", 0], ["U", "1b", 0, 0, 0.5], ["F", "6k", 0.3471, 0, 0.2296]], "relaxed_in": "r²SCAN+U (U = 1 eV on uranium)", "starting_structure": "a calculated one from the Alexandria database"}, "values": {"sites": {"Li": {"Vzz_1e21_V_per_m2": -0.02, "asymmetry": 0.0, "Vzz_axis": "along c", "isotope": "7Li", "quadrupole_coupling_size_MHz": 0.019, "highest_NQR_line_MHz": 0.009}, "U": {"Vzz_1e21_V_per_m2": null}, "F": {"Vzz_1e21_V_per_m2": 3.18, "asymmetry": 0.2}}}, "ground_state": {"method": "r²SCAN+U", "program": "dft", "energy_above_hull_meV_per_atom": 21, "magnetic_order": "ferromagnetic", "kind_of_order_is_decided_in_this_method": false}, "notes_on_the_results": {"notes": ["In 10²¹ V/m², Vzz comes out as −10.3 (asymmetry 0.00) at U. That isn't given as a value, since the f shell may be partly filled, and this calculation can't be relied on for which of its orbitals are filled.", "The remaining notes are on the crystal's structure and ground state.", "The magnetic order is undecided, since the lowest states are too close to rank with confidence.", "The electrons with a U may settle in several states, and this is the lowest that a search found in this cell."]}, "run_times": {"this_property": ["r²SCAN+U single point with electric field gradients (9 atoms, 8×8×8 k-mesh, spin-polarised): 20 s on 4 vCPUs (Intel Xeon)."]}}